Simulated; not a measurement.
{"formula": "ZrVCr", "space_group": "Imma", "property": "Bader charges", "method": {"name": "r²SCAN, with Bader's analysis of the density", "program": "our DFT code", "known_error": "In our tests on over 100 crystals, our DFT code's and VASP's mean charges of an element differed by 0.01 e in the median, and by about 0.3 e at most, in perchlorates, where our DFT code's match a calculation with all the electrons."}, "notes": ["A Bader charge is not an oxidation state: in a salt it's usually smaller, and in an alloy it also counts how the atoms share the space.", "Our own script averages the atoms' charges, and gives any maximum of the density on a bond between two like atoms of a non-metal or metalloid to those atoms.", "Electrons between the atoms, as in an electride, count as an atom's unless the density has a maximum there.", "The remaining notes are on the crystal's structure and ground state.", "r²SCAN puts the magnetic metals Cr, Fe and Co too low in energy beside many of their compounds, so one that has been made can seem unstable, most of all where that element is among its competing phases.", "r²SCAN can give a metal moments that are too large, or that the real one lacks, and can choose the wrong order."], "caution": "The crystal's structure or ground state is in some doubt; see the notes after the results.", "values": {"mean_charges_e": {"Zr": 1.09, "V": -0.24, "Cr": -0.85}, "mean_basin_volumes_Å3": {"Zr": 16.0, "V": 15.8, "Cr": 17.7}}, "structure": {"cell": {"a": 5.102, "b": 5.178, "c": 7.487}, "sites": [["Zr", "4e", 0, 0.25, 0.6259], ["V", "4a", 0, 0, 0], ["Cr", "4c", 0.25, 0.25, 0.25]], "relaxed_in": "r²SCAN", "starting_structure": "a calculated one from the Alexandria database"}, "ground_state": {"method": "r²SCAN", "program": "our DFT code", "energy_above_hull_meV_per_atom": 66, "magnetic_order": "antiferromagnetic"}, "notes_on_the_results": {"notes": ["The remaining notes are on the crystal's structure and ground state.", "In its magnetic order, a distortion strains the crystal by up to 0.2%, which is averaged out in the structure that is given."]}, "run_times": {"this_property": ["Our DFT code, r²SCAN single point with Bader charges (6 atoms, 10×10×10 k-mesh, spin-polarised): 1.9 min on 16 vCPUs (AMD EPYC)."]}}